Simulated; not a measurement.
{"formula": "Y3Cu2Al4", "space_group": "C2/m", "property": "optical response and colour of a metal", "method": {"name": "r²SCAN", "program": "dft", "known_error": "In our tests on 21 metals, its reflectance near 633 nm missed the measured one by 4 percentage points in the median, but by 19 to 28 in copper, TiN and AuAl₂, and in an earlier test by 38 in VN."}, "notes": ["The spectrum is that of independent particles, without local fields or spin–orbit coupling. The free electrons' damping isn't calculated, but taken as 0.1 eV. The transitions between bands are smeared by 0.1 eV, and their lifetimes, which would smooth peaks and dips, are left out.", "A reflectance is a flat surface's at normal incidence, and the colour is that of its mirror reflection in daylight. They and ε are means over polarisations. The film is free-standing and has that mean ε, and the sunlight is AM1.5G. The sphere is far smaller than the wavelength, and a value for a range is a mean over photon energy. The dip is the lowest clear local minimum from 390 to 750 nm, and its place is only rough.", "r²SCAN puts the filled d bands of Cu too high, so any transitions from them begin too low, in a true metal by some tenths of an eV.", "The lowest plasmon is taken as the first energy at which ε₁ rises through zero with an ε₂ under 2, or under 5 if that zero is sharp. The strongest peak of energy loss can lie far higher. Over 8 eV ε₁ often grazes zero, so the plasmon can be many eV wide, and another zero could have counted. Its energy hasn't been tested against measurement."], "structure": {"cell": {"a": 10.532, "b": 4.425, "c": 8.438, "beta": 112.21}, "sites": [["Y", "2a", 0, 0, 0], ["Y", "4i", 0.3252, 0, 0.3486], ["Cu", "4i", 0.4052, 0, 0.7339], ["Al", "4i", 0.0312, 0, 0.3624], ["Al", "4i", 0.2703, 0, 0.9257]], "relaxed_in": "r²SCAN", "starting_structure": "a calculated one from the Alexandria database"}, "values": {"unscreened_plasma_energy_of_free_electrons_eV": 3.29, "least_unscreened_plasma_energy_over_polarisations_eV": 2.91, "polarisation_of_plasmon_and_onset": "in the direction in which the crystal conducts best", "lowest_plasmon_eV": 13.66, "interband_onset_eV": null, "reflectance_percent": {"450 nm": 40, "550 nm": 45, "633 nm": 53, "650 nm": 55}, "permittivity_at_633_nm": {"ε1": -4.4, "ε2": 13}, "dip_in_reflectance": {"wavelength_nm": 470, "reflectance_percent": 39}, "interband_ε2": {"0.5 eV": 55, "0.75 eV": 38, "1 eV": 43, "1.25 eV": 32, "1.5 eV": 22, "2 eV": 12, "3 eV": 12, "5 eV": 8.2}, "plasmonic_quality_−ε1/ε2_at_633_nm": 0.35, "colour_CIELAB": {"L*": 74, "a*": 5, "b*": 7, "C*": 9}, "sunlight_absorbed_by_an_opaque_piece_percent": 43, "daylight_through_a_10_nm_film_percent": 39, "width_of_hyperbolic_range_eV": 0.0, "absorption_of_a_small_sphere_in_water_um2_per_um3": {"400 to 700 nm": 20, "700 to 1350 nm": 5.6}, "mean_interband_ε2_from_800_to_2500_nm": 37}, "ground_state": {"method": "r²SCAN", "program": "dft", "energy_above_hull_meV_per_atom": 40, "magnetic_order": "none"}, "notes_on_the_results": {"notes": ["The free electrons' plasma energy is 3.29 eV (3.8 at 8° from a, 3.1 nearly perpendicular to the ab plane and 2.9 along b). The plasmon is given for light polarised in the direction in which the crystal conducts best. That polarisation's ε₁ first rises through zero at 0.79 eV, but with an ε₂ of 34 that is too damped to count as a plasmon. The lowest zero that is sharp, or has little loss, is the plasmon at 13.66 eV.", "Up to 8 eV, the mean ε₂ of the transitions between bands has a local peak of 13 at 4.0 eV. For light polarised in the direction in which the crystal conducts best, the ε₂ of the transitions between bands is already over 1 at 0.3 eV, the lowest energy that is looked at, so no onset is given. A clear window, in which it stays under 1 just above the plasmon, is looked for only where the plasmon lies under 5 eV.", "At 633 nm, by axis, ε is −8.3 + 16i at 54° from a, −2.6 + 12i along b and −2.2 + 10i at 32° from c. Depending on the polarisation, the reflectance runs from 48 to 62%, a contrast of 15 points by the unrounded values.", "The absorption of a small sphere of it in water has no strong, clear peak between 0.5 and 5 eV, but rises to 67 μm² per μm³ by 5 eV. The sphere's plasmon needs ε₁ near −3.5 and a small ε₂.", "From 2.11 eV to 4.12 eV, ε₁ is negative for one polarisation and positive for another, and that is the widest of several such stretches. But to count as hyperbolic it has to be larger in size than ε₂ in both, and no such range is 0.05 eV wide. Within that stretch it comes nearest at 2.46 eV, where ε is −3.8 + 9.7i at 52° from a and 3.7 + 9.7i at 30° from c."]}, "run_times": {"this_property": ["r²SCAN single point with independent-particle optics (9 atoms, 375 k-points, 111 bands, k·p interpolation between the k-points): 48 s on 16 vCPUs (AMD EPYC)."]}}